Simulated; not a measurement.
{"formula": "CsCrCl3", "space_group": "C2/c", "property": "effective masses", "method": {"name": "r²SCAN+U+rVV10 without spin–orbit coupling or phonons, as the bare bands' conductivity masses, averaged over each edge's carriers at 300 K", "program": "The DFT code and BoltzTraP2 26.3.1"}, "notes": ["A carrier's mass is the harmonic mean over directions.", "The distance to the next band is the least at one k-point, among the states within 0.1 eV of the edge.", "The moments are held in their order, which a real crystal may have lost at 300 K. Another order, even of nearly the same energy, can halve or double a heavy mass.", "Values are capped at 50 mₑ. A heavier mass is only rough, and the interpolation's noise can make it far too light.", "These masses can depend strongly on the U, and with the same U two codes differed by a quarter in one of our tests. Real carriers in such a crystal may hop as small polarons, which are left out.", "Coordinates of k are in the reciprocal axes of the conventional cell.", "The remaining notes are on the crystal's structure and ground state.", "In our tests on five chlorides and bromides, the gap in r²SCAN with a U was up to 1.5 eV too narrow.", "r²SCAN+U+rVV10 can choose the wrong magnetic order, or give one to a crystal that really has none.", "With a U, an order of the d orbitals can distort a crystal far more than it really does."], "caution": "Some of these results are doubtful; see the notes after them.", "values": {"electron_mass_mₑ": 6.1, "electron_masses_by_direction_mₑ": {"along b": 2.9, "along a": 6.8, "normal to the ab plane": "over 50"}, "electron_density_of_states_mass_mₑ": 10, "effective_density_of_conduction_states_at_300_K_per_cm3": 8.1e+20, "conduction_bottom_at": "zone-boundary point k = (0.5, 0.5, 0)", "distance_to_the_next_conduction_band_of_its_spin_eV": 1.87, "hole_mass_mₑ": 13, "hole_masses_by_direction_mₑ": {"along b": 9.0, "at 4° from a": 9.9, "at 4° from the normal to the ab plane": "over 50"}, "hole_density_of_states_mass_mₑ": 13, "effective_density_of_valence_states_at_300_K_per_cm3": 1.2e+21, "valence_top_at": "zone-boundary point k = (0, 0, 0.5)", "distance_to_the_next_valence_band_of_its_spin_eV": 1.02}, "structure": {"cell": {"a": 7.249, "b": 12.277, "c": 6.157, "beta": 92.75}, "sites": [["Cs", "4e", 0, 0.3367, 0.25], ["Cr", "4a", 0, 0, 0], ["Cl", "4e", 0, 0.8464, 0.25], ["Cl", "8f", 0.2431, 0.0842, 0.2181]], "relaxed_in": "r²SCAN+U+rVV10 (U = 1 eV on Cr)", "starting_structure": "a calculated one from the Materials Project"}, "ground_state": {"method": "r²SCAN+U+rVV10", "program": "dft", "energy_above_hull_meV_per_atom": 0, "magnetic_order": "antiferromagnetic"}, "notes_on_the_results": {"notes": ["Electrons, whose edge lies at the zone-boundary point k = (0.5, 0.5, 0): 2.93 mₑ along b, 6.78 along a and 190 normal to the ab plane, with a harmonic mean of 6.07. Their density-of-states mass, with all bands and valleys, is 10.2 mₑ. At the edge's own wavevector, the next band of its spin lies 2.14 eV higher. Among the states within 0.1 eV of the edge, that vertical distance falls to about 1.87 eV.", "Holes, whose edge lies at the zone-boundary point k = (0, 0, 0.5): 8.99 mₑ along b, 9.88 at 4° from a and 87 at 4° from the normal to the ab plane, with a harmonic mean of 13.4. Their density-of-states mass, with all bands and valleys, is 13.5 mₑ. At the edge's own wavevector, the next band of its spin lies 1.21 eV lower. Among the states within 0.1 eV of the edge, that vertical distance falls to about 1.02 eV.", "The gap of these bands, 1.57 eV, is well under HSE06's, 3.23, but HSE06 can overstate the gaps of such compounds, so either may be the nearer.", "The remaining notes are on the crystal's structure and ground state.", "The crystal's relaxation began in space group P6_3/mmc with 10 atoms in the primitive cell, and didn't keep that symmetry."], "on_the_method": {"known_error": "We have no test on magnets or on bands as narrow as its electrons' and holes', whose masses depend strongly on the functional and the U, and whose real carriers often hop as small polarons."}}, "run_times": {"this_property": ["r²SCAN+U+rVV10 single point with band energies, 5 runs (10 atoms, 135 k-points, spin-polarised): from 15 s (bands at 2 k-points) to 44 s (bands at 320 k-points) on 16 vCPUs (AMD EPYC), summing to 2.4 min.", "BoltzTraP2, band interpolation and Boltzmann transport (10 atoms, 4 bands, 364 irreducible k-points): 4 s on 4 vCPUs (AMD EPYC).", "Together these used 39 vCPU-minutes."]}}